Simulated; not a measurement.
{"formula": "Y3Te2Se", "space_group": "I4/mmm", "property": "optical response and colour of a metal", "method": {"name": "r²SCAN+rVV10", "program": "dft", "known_error": "In our tests on 21 metals, its reflectance near 633 nm missed the measured one by 4 percentage points in the median, but by 19 to 28 in copper, TiN and AuAl₂, and in an earlier test by 38 in VN."}, "notes": ["The spectrum is that of independent particles, without local fields or spin–orbit coupling. The free electrons' damping isn't calculated, but taken as 0.1 eV. The transitions between bands are smeared by 0.1 eV, and their lifetimes, which would smooth peaks and dips, are left out.", "A reflectance is a flat surface's at normal incidence, and the colour is that of its mirror reflection in daylight. They and ε are means over polarisations. The film is free-standing and has that mean ε, and the sunlight is AM1.5G. The sphere is far smaller than the wavelength, and a value for a range is a mean over photon energy. The dip is the lowest clear local minimum from 390 to 750 nm, and its place is only rough.", "The lowest plasmon is taken as the first energy at which ε₁ rises through zero with an ε₂ under 2, or under 5 if that zero is sharp. The strongest peak of energy loss can lie far higher."], "structure": {"cell": {"a": 4.229, "c": 18.313}, "sites": [["Y", "2a", 0, 0, 0], ["Y", "4e", 0, 0, 0.3509], ["Te", "4e", 0, 0, 0.1728], ["Se", "2b", 0, 0, 0.5]], "relaxed_in": "r²SCAN+rVV10", "starting_structure": "a calculated one from the Alexandria database"}, "values": {"unscreened_plasma_energy_of_free_electrons_eV": 4.37, "least_unscreened_plasma_energy_over_polarisations_eV": 1.62, "polarisation_of_plasmon_and_onset": "across c", "lowest_plasmon_eV": 2.29, "interband_onset_eV": null, "width_of_clear_window_above_plasmon_eV": 0.0, "reflectance_percent": {"450 nm": 14, "550 nm": 32, "633 nm": 60, "650 nm": 63}, "permittivity_at_633_nm": {"ε1": -4.3, "ε2": 4.6}, "dip_in_reflectance": {"wavelength_nm": 440, "reflectance_percent": 14}, "interband_ε2": {"0.5 eV": 23, "0.75 eV": 14, "1 eV": 19, "1.25 eV": 14, "1.5 eV": 11, "2 eV": 4.1, "3 eV": 2.2, "5 eV": 9.0}, "plasmonic_quality_−ε1/ε2_at_633_nm": 0.94, "colour_CIELAB": {"L*": 66, "a*": 18, "b*": 35, "C*": 40}, "sunlight_absorbed_by_an_opaque_piece_percent": 43, "daylight_through_a_10_nm_film_percent": 69, "width_of_hyperbolic_range_eV": 0.3, "absorption_of_a_small_sphere_in_water_um2_per_um3": {"400 to 700 nm": 32, "700 to 1350 nm": 10}, "mean_interband_ε2_from_800_to_2500_nm": 15}, "ground_state": {"method": "r²SCAN+rVV10", "program": "dft", "energy_above_hull_meV_per_atom": 69, "magnetic_order": "none"}, "notes_on_the_results": {"notes": ["The free electrons' plasma energy is 4.37 eV (5.2 across c and 1.6 along c). The plasmon is given for light polarised across c, where the crystal conducts best. With the transitions between bands, the lowest plasmon lies at 2.29 eV, where that polarisation's ε₁ rises through zero and ε₂, with the free electrons' part, is 1.7. By axis, the lowest plasmons are: 2.29 eV across c and none under 8 eV (a zero at 0.24 eV is too damped) along c.", "Up to 8 eV, the mean ε₂ of the transitions between bands has local peaks of 20 at 1.0 eV and 9.4 at 5.2 eV. For light polarised across c, the ε₂ of the transitions between bands is already over 1 at 0.3 eV, the lowest energy that is looked at, so no onset is given. It is over 1 at the plasmon, so no clear window, in which it would stay under 1, opens there.", "Between 0.5 and 5 eV, a small sphere of it in water absorbs with its most prominent peak at 1.96 eV, where its cross-section for each volume is 67 μm² per μm³ and ε is −3.0 + 2.2i for the polarisation that absorbs most. The sphere's plasmon needs ε₁ near −3.5 and a small ε₂.", "From 0.54 eV to 0.84 eV the crystal is hyperbolic: ε₁ is negative for one polarisation and positive for another, and in both larger in size than ε₂. The loss matters least at 0.68 eV, where ε is −64 + 19i across c and 32 + 19i along c. Its lower end is set by the positive ε₁, and just beyond it ε is 22 + 23i along c. Its upper end is set by the positive ε₁, and just beyond it ε is 37 + 37i along c."]}, "run_times": {"this_property": ["r²SCAN+rVV10 single point with independent-particle optics (6 atoms, 400 k-points, 200-point k-mesh for the optics, 105 bands, k·p interpolation between the k-points): 93 s on 4 vCPUs (Intel Xeon)."]}}